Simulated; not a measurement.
{"formula": "KInI2", "space_group": "P4/mmm", "property": "refractive index and optical absorption", "method": {"name": "r²SCAN+rVV10 by independent particles, moved to HSE06's gap, without excitons, local fields, phonons or spin–orbit coupling", "program": "dft", "known_error": "In our tests on 54 crystals with direct gaps over 1.2 eV, it missed the refractive index measured below the gap by 3% on average, while Abbe numbers were about a quarter too high, and absorption near the edge was often only half the measured."}, "notes": ["If p, d or f levels of I form a band edge, spin–orbit coupling mixes them, which can shrink the spread between polarisations.", "The onsets share the error of HSE06's gap. In our tests on 31 oxides and halides of Zn, Cd, Ga, In, Ge, Sn or Sb, HSE06's gap was nearly always narrower than the measured one, by 0.55 eV on average.", "The remaining notes are on the crystal's structure and ground state.", "The gap of a halide in r²SCAN+rVV10 is typically 25 to 35% too narrow, by our tests."], "caution": "Some of these results are doubtful; see the notes after them.", "values": {"refractive_index_at_long_wavelengths": 2.25, "electronic_permittivity": 5.07, "refractive_index_at_589_nm": 2.57, "refractive_index_at_589_nm_by_polarisation": {"across c": 2.57, "along c": 2.58}, "birefringence_at_long_wavelengths": 0.002, "birefringence_at_589_nm": 0.005, "abbe_number": null, "onset_of_direct_absorption_at_1_per_μm_eV": 2.0, "onset_above_band_gap_eV": 0.09, "onset_of_direct_absorption_at_10_per_μm_eV": 2.77, "direct_absorption_at_589_nm_per_μm": 1.5, "efficiency_of_an_ideal_solar_cell_0.5_μm_thick_by_direct_absorption_percent": 21.3}, "structure": {"cell": {"a": 4.908, "c": 6.939}, "sites": [["K", "1a", 0, 0, 0], ["In", "1d", 0.5, 0.5, 0.5], ["I", "1b", 0, 0, 0.5], ["I", "1c", 0.5, 0.5, 0]], "relaxed_in": "r²SCAN+rVV10", "starting_structure": "a calculated one from the Open Quantum Materials Database"}, "ground_state": {"method": "r²SCAN+rVV10", "program": "dft", "energy_above_hull_meV_per_atom": 30, "magnetic_order": "none"}, "notes_on_the_results": {"notes": ["Every transition is moved up by 0.32 eV, which makes the least direct gap 1.91 eV, as in HSE06. That is also its band gap.", "The transition across r²SCAN+rVV10's least direct gap, at R, is allowed: its Kane energy 2|p|²/m is 1.63 eV, as a mean over polarisations (2.4 across c and 0.00 along c).", "Some polarisation reaches 1 per μm at 1.95 eV, and at 2.27 eV all of them do, a spread of 0.32 eV. By axis, it is first reached at 1.95 eV across c and 2.27 eV along c.", "Up to 9 eV, the mean ε₂, smoothed by 0.1 eV, has peaks of 5.9 at 3.8 eV, 5.0 at 5.0 eV, 4.7 at 6.8 eV and 4.5 at 7.8 eV.", "Light of 589 nm lies above the direct gap, so the index there is the real part of a complex one, which we haven't tested and which can change fast with the wavelength. The mean index rises by 0.2310 from 656 to 486 nm, for an Abbe number of 6.8, which doesn't count, since the crystal absorbs at or near those wavelengths.", "Sunlight (AM1.5G) offers 16.8 mA/cm² above the band gap of 1.91 eV, of which a film 500 nm thick on a mirror, with no reflection at its front, absorbs 14.5. With only the radiative loss of a perfect absorber with that gap, a film's efficiency would be 21.3%.", "Spin–orbit coupling, which is left out, narrows the least direct gap by 0.09 eV, and may move the onsets by as much."]}, "run_times": {"this_property": ["HSE06 single point (4 atoms, 64 k-points): 11 s on 16 vCPUs (Intel Xeon).", "r²SCAN+rVV10 single point with independent-particle optics (4 atoms, 96 k-points, 48-point k-mesh for the optics, 57 bands, k·p interpolation between the k-points): 20 s on 4 vCPUs (Intel Xeon).", "r²SCAN+rVV10 single point with independent-particle optics (4 atoms, 96 k-points, 1 k-point for the optics, 10 empty bands): 11 s on 4 vCPUs (Intel Xeon).", "Together these used 5.0 vCPU-minutes."]}}